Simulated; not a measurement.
{"material": "amorphous SiO₂/largely crystalline HfO₂ with an oxide layer of 75% Ga and 25% W", "family": "dipole layers between amorphous silica and largely crystalline hafnia", "design": {"dopant": "W", "codopant": "Ga", "share": 75}, "added_cations_1e14_per_cm2": {"Ga": 5.44, "W": 1.81}, "method": "Learned potentials made this structure. NEP89 quenched the two films, and PET-MAD relaxed them, and then, with every mass set to 25 u, melted the middle of the stack at 5000 K, held it at 3200 K for 4.5 ps, cooled it to 1400 K in 9 ps and then to 100 K, and relaxed it. r²SCAN at 500 eV (PAW, Γ point, dipole correction) then relaxed it for up to 12 steps, towards 0.12 eV/Å. Atoms tagged 0 stayed where the potentials put them, and those tagged 2 moved as one body. The undoped stacks' and crystalline oxides' values were calculated beforehand in the DFT code, with the same PAW files. A threshold shift is the vacuum step of a blank, which is the same stack with a layer of HfO₂, less this stack's.", "check_against_measurements": "This method missed its check: for six elements, differences between mean shifts were 0.32 V off, where 0.25 was allowed and predicting no change gives 0.44. That supports a large change's direction, and not its size. The other quantities are unchecked. No measured shift was compared for Ga. No measured shift was compared for W.", "limits": "There is no silicon channel, gate metal or fixed charge, and the layer was put at the interface by hand. The potentials have no explicit long-range electrostatics. PET-MAD's energies favour large dipoles more than r²SCAN's do, so it probably exaggerates differences between layers. The slab's free faces can set its gap. The melt's height is fixed by an assumed volume for each oxide, which the added thickness mostly repeats.", "note": "This is one small glass. Its step scatters from glass to glass by 0.6 to 1.2 V, depending on the layer, so only the mean of many is a prediction. A state's shares are as the DFT code divides it among the atoms, and another division would give other shares.", "zero_of_the_shifts": "The blank only adds HfO₂ to HfO₂, which should shift nothing, yet its vacuum step lies 0.26 ± 0.05 V from that of the stack with no layer, for an unknown cause. So the zero of these shifts is unsure by about that much, and those from the blank were mostly more negative than the measured ones.", "threshold_shift_of_all_cells_V": {"mean": 0.185, "standard_error": 0.071, "cells": 127, "mean_from_the_stack_with_no_layer": 0.453}, "r2SCAN": {"vacuum_step_hafnia_less_silica_eV": -1.662, "slab_gap_eV": 2.857, "highest_filled_state_shares": {"O": 0.95, "Si": 0.0, "Hf": 0.03, "Ga": 0.02, "W": 0.0}, "lowest_empty_state_shares": {"O": 0.4, "Si": 0.0, "Hf": 0.08, "Ga": 0.0, "W": 0.52}, "threshold_shift_V": 0.572, "largest_force_left_eV_per_angstrom": 0.587, "dopants": {"Ga": {"effective_coordination_number": 3.99, "oxygen_bond_angstrom": 1.869, "share_of_its_oxygens_on_Si": 0.3, "share_of_its_oxygens_on_Hf": 0.8}, "W": {"effective_coordination_number": 4.68, "oxygen_bond_angstrom": 1.849, "share_of_its_oxygens_on_Si": 0.0, "share_of_its_oxygens_on_Hf": 0.9}}, "Si_O_Si_bridges": 43, "oxygens_on_one_Si": 10, "O_O_bonds": 0}, "structure_from_the_learned_potentials": {"cell_angstrom": [10.5, 10.5, 29.0], "elements": "O O O Si O O Si Si O O O O O O Si O O Si Si O O O Si O O Si Si Si Si O O O Si Si O O O O O O O O O Si O Si O O O O O O Si Si Si O Si O Si O Si O O Si O Si Si O O O O O O O Hf Hf O O O Hf O O O Hf O Hf Hf O O O O Hf O Hf O O Hf O Hf O Hf O O Hf O Hf O O O O O O Hf O O O O Hf Hf Hf O O O O O Hf O Hf O O O Hf Hf Hf O O Hf O Hf O O O O O O O Ga O Ga O O O Ga O Ga O O W W O Ga O O O O O Ga", "tags": "01010100010011000111100111110000001010000111001100110011100000001111001121211112211112222111111121111222212212222111221122211112121121122122112111111111111111111111111", "positions_angstrom": [[1.491, 1.993, 8.688], [2.316, 4.193, 10.262], [9.067, 2.102, 5.182], [3.244, 7.054, 11.672], [9.126, 8.83, 7.34], [4.722, 6.311, 11.78], [10.117, 4.784, 8.064], [3.852, 3.66, 6.351], [1.049, 8.034, 7.407], [5.104, 8.595, 9.969], [8.272, 7.332, 5.34], [5.706, 0.946, 7.909], [7.38, 2.027, 9.767], [0.242, 10.178, 8.742], [5.2, 6.271, 6.966], [8.322, 10.027, 5.145], [3.523, 3.583, 7.912], [0.676, 0.931, 9.646], [2.035, 4.359, 11.873], [9.732, 6.099, 11.763], [6.512, 9.254, 12.118], [2.605, 4.09, 5.439], [10.39, 8.672, 8.343], [1.491, 0.313, 10.863], [7.579, 6.662, 10.625], [8.522, 2.107, 10.928], [6.055, 9.686, 10.64], [9.814, 4.591, 11.211], [1.323, 4.971, 5.814], [8.034, 4.657, 5.536], [4.728, 7.453, 5.96], [4.507, 6.543, 8.413], [7.152, 0.854, 8.66], [3.943, 8.838, 6.256], [2.832, 7.458, 10.125], [4.949, 4.838, 6.262], [10.082, 4.729, 9.634], [9.481, 3.463, 7.36], [6.614, 1.457, 5.464], [8.233, 0.871, 7.442], [0.058, 4.29, 5.074], [7.236, 9.983, 9.55], [0.855, 7.709, 15.646], [3.966, 7.908, 9.068], [1.112, 4.947, 7.442], [1.286, 8.006, 5.794], [9.909, 1.818, 10.15], [3.723, 2.21, 10.241], [4.82, 10.1, 5.829], [6.773, 6.34, 7.227], [8.432, 3.728, 11.408], [9.983, 7.752, 9.617], [9.26, 3.594, 5.743], [5.319, 1.043, 6.319], [2.74, 2.993, 9.221], [3.173, 8.426, 12.5], [4.426, 1.692, 11.603], [9.29, 6.03, 7.425], [9.034, 8.709, 5.716], [0.013, 8.662, 5.066], [8.076, 6.075, 6.343], [2.578, 8.879, 5.406], [1.52, 6.485, 5.317], [8.101, 0.973, 5.819], [5.31, 0.543, 10.94], [7.701, 8.547, 12.9], [9.07, 7.291, 10.862], [8.983, 8.547, 11.899], [3.565, 8.89, 7.835], [4.25, 2.17, 5.923], [10.424, 0.107, 15.84], [9.983, 5.98, 18.021], [6.862, 5.457, 23.228], [2.261, 7.922, 18.238], [4.15, 5.694, 23.327], [4.32, 0.756, 16.768], [0.487, 3.879, 12.016], [0.582, 2.428, 18.139], [6.667, 4.227, 19.784], [4.267, 1.791, 23.367], [8.174, 0.342, 23.369], [4.503, 2.107, 15.131], [9.271, 3.777, 19.839], [6.35, 8.736, 18.139], [0.46, 1.96, 14.089], [6.932, 7.384, 22.541], [1.368, 3.65, 21.758], [5.229, 7.407, 23.76], [10.448, 3.574, 23.347], [10.017, 4.103, 15.67], [4.299, 9.668, 18.316], [9.619, 0.499, 13.791], [1.807, 5.3, 17.279], [9.579, 1.858, 19.42], [8.263, 1.447, 21.032], [8.427, 1.471, 15.128], [9.525, 9.164, 23.162], [10.476, 7.456, 19.998], [1.285, 6.145, 19.047], [1.945, 2.788, 16.035], [2.364, 3.35, 17.974], [7.991, 8.142, 23.934], [8.278, 6.267, 21.396], [9.141, 5.194, 22.921], [5.658, 2.041, 21.934], [10.305, 2.249, 16.193], [2.681, 2.201, 22.285], [4.861, 5.481, 21.512], [3.201, 9.555, 20.978], [2.296, 5.107, 22.764], [2.945, 0.083, 23.526], [8.45, 9.098, 21.452], [6.352, 3.963, 21.779], [7.487, 5.003, 17.6], [4.97, 7.408, 19.169], [1.849, 4.267, 19.802], [10.224, 6.854, 23.407], [4.14, 9.021, 22.997], [6.531, 5.717, 12.089], [2.468, 1.978, 14.289], [4.598, 3.741, 23.842], [5.458, 0.102, 23.487], [7.986, 3.381, 22.826], [10.383, 10.435, 19.654], [6.618, 4.713, 13.917], [8.485, 5.538, 19.373], [3.4, 1.696, 18.188], [9.352, 1.886, 22.704], [7.709, 7.432, 18.997], [0.173, 0.436, 23.314], [0.892, 9.866, 13.508], [0.135, 5.905, 16.126], [6.794, 0.201, 21.861], [9.106, 8.927, 19.541], [8.428, 9.287, 17.278], [2.844, 7.434, 23.223], [1.654, 0.305, 21.794], [6.509, 7.465, 16.331], [1.26, 6.912, 22.015], [5.765, 8.855, 21.594], [0.402, 1.892, 21.213], [0.126, 5.281, 21.416], [0.802, 8.88, 22.13], [5.658, 4.416, 16.158], [2.8, 3.517, 13.026], [8.754, 6.483, 15.464], [2.23, 9.935, 12.236], [2.817, 0.056, 15.557], [7.027, 5.691, 15.756], [7.135, 9.994, 19.481], [6.14, 10.297, 16.625], [5.948, 2.204, 17.686], [5.532, 3.279, 14.204], [8.523, 1.157, 12.223], [7.833, 0.534, 16.624], [2.639, 6.971, 20.471], [8.248, 9.277, 14.266], [3.508, 8.373, 19.425], [5.903, 3.929, 17.978], [7.149, 7.096, 13.318], [8.178, 8.182, 15.812], [4.248, 4.345, 18.437], [3.392, 0.919, 12.668], [2.19, 5.94, 12.196], [8.708, 1.754, 17.645], [5.354, 2.779, 12.404], [1.279, 9.438, 15.35]]}, "structure_after_r2SCAN": {"cell_angstrom": [10.5, 10.5, 29.0], "elements": "O O O Si O O Si Si O O O O O O Si O O Si Si O O O Si O O Si Si Si Si O O O Si Si O O O O O O O O O Si O Si O O O O O O Si Si Si O Si O Si O Si O O Si O Si Si O O O O O O O Hf Hf O O O Hf O O O Hf O Hf Hf O O O O Hf O Hf O O Hf O Hf O Hf O O Hf O Hf O O O O O O Hf O O O O Hf Hf Hf O O O O O Hf O Hf O O O Hf Hf Hf O O Hf O Hf O O O O O O O Ga O Ga O O O Ga O Ga O O W W O Ga O O O O O Ga", "tags": "01010100010011000111100111110000001010000111001100110011100000001111001121211112211112222111111121111222212212222111221122211112121121122122112111111111111111111111111", "positions_angstrom": [[1.491, 1.993, 8.688], [2.42, 4.201, 10.269], [9.067, 2.102, 5.182], [3.236, 7.149, 11.632], [9.126, 8.83, 7.34], [4.695, 6.381, 11.676], [10.117, 4.784, 8.064], [3.852, 3.66, 6.351], [1.049, 8.034, 7.407], [5.13, 8.604, 9.926], [8.272, 7.332, 5.34], [5.706, 0.946, 7.909], [7.37, 2.072, 9.716], [0.237, 10.182, 8.73], [5.2, 6.271, 6.966], [8.322, 10.027, 5.145], [3.523, 3.583, 7.912], [0.664, 0.938, 9.629], [2.099, 4.449, 11.853], [9.753, 6.106, 11.753], [6.497, 9.254, 12.089], [2.605, 4.09, 5.439], [10.39, 8.672, 8.343], [1.461, 0.336, 10.858], [7.587, 6.632, 10.592], [8.513, 2.129, 10.871], [6.059, 9.692, 10.619], [9.85, 4.596, 11.214], [1.323, 4.971, 5.814], [8.034, 4.657, 5.536], [4.728, 7.453, 5.96], [4.507, 6.543, 8.413], [7.152, 0.854, 8.66], [3.943, 8.838, 6.256], [2.808, 7.54, 10.096], [4.949, 4.838, 6.262], [10.108, 4.719, 9.634], [9.481, 3.463, 7.36], [6.614, 1.457, 5.464], [8.233, 0.871, 7.442], [0.058, 4.29, 5.074], [7.258, 10.001, 9.558], [0.48, 7.967, 15.555], [3.975, 7.917, 9.052], [1.112, 4.947, 7.442], [1.286, 8.006, 5.794], [9.907, 1.843, 10.113], [3.703, 2.121, 10.125], [4.82, 10.1, 5.829], [6.773, 6.34, 7.227], [8.48, 3.719, 11.418], [9.994, 7.735, 9.603], [9.26, 3.594, 5.743], [5.319, 1.043, 6.319], [2.733, 2.988, 9.195], [3.183, 8.504, 12.481], [4.408, 1.715, 11.508], [9.29, 6.03, 7.425], [9.034, 8.709, 5.716], [0.013, 8.662, 5.066], [8.076, 6.075, 6.343], [2.578, 8.879, 5.406], [1.52, 6.485, 5.317], [8.101, 0.973, 5.819], [5.307, 0.538, 10.938], [7.698, 8.557, 12.846], [9.068, 7.273, 10.833], [8.979, 8.542, 11.853], [3.565, 8.89, 7.835], [4.25, 2.17, 5.923], [10.336, 0.386, 15.788], [9.679, 6.24, 17.832], [6.286, 5.923, 23.001], [1.953, 8.412, 17.999], [3.574, 6.16, 23.101], [4.088, 1.225, 16.776], [0.572, 3.93, 11.991], [0.17, 2.784, 18.012], [6.225, 4.753, 19.629], [3.69, 2.258, 23.141], [7.598, 0.809, 23.143], [4.191, 2.439, 15.068], [8.774, 4.125, 19.627], [5.971, 9.072, 17.917], [0.256, 2.161, 13.909], [6.355, 7.851, 22.315], [0.792, 4.116, 21.532], [4.652, 7.873, 23.534], [9.872, 4.041, 23.12], [9.802, 4.319, 15.354], [4.0, 10.107, 18.215], [9.544, 0.599, 13.697], [1.518, 5.626, 17.056], [9.075, 2.24, 19.22], [7.695, 1.879, 20.803], [8.29, 1.599, 14.91], [8.948, 9.631, 22.936], [10.061, 7.823, 19.754], [0.967, 6.595, 18.757], [1.665, 2.963, 15.93], [1.948, 3.68, 17.859], [7.414, 8.609, 23.708], [7.701, 6.733, 21.17], [8.564, 5.66, 22.695], [5.081, 2.507, 21.708], [10.01, 2.499, 16.033], [2.104, 2.667, 22.059], [4.284, 5.947, 21.286], [2.681, 10.037, 20.766], [1.72, 5.573, 22.538], [2.369, 0.55, 23.3], [7.873, 9.564, 21.226], [5.776, 4.429, 21.553], [7.111, 5.362, 17.444], [4.583, 7.801, 18.984], [1.323, 4.741, 19.611], [9.647, 7.32, 23.181], [3.563, 9.487, 22.77], [6.472, 5.74, 12.026], [2.215, 1.987, 14.267], [4.021, 4.208, 23.615], [4.882, 0.568, 23.261], [7.409, 3.847, 22.599], [9.999, 10.853, 19.603], [6.165, 4.895, 13.92], [8.155, 5.955, 19.216], [3.027, 2.078, 18.177], [8.775, 2.352, 22.478], [7.364, 7.824, 18.754], [-0.404, 0.903, 23.088], [0.955, 10.113, 13.535], [-0.191, 6.103, 15.924], [6.218, 0.667, 21.635], [8.688, 9.354, 19.361], [8.201, 9.647, 17.118], [2.267, 7.901, 22.996], [1.077, 0.771, 21.567], [6.236, 7.893, 16.137], [0.684, 7.378, 21.789], [5.188, 9.322, 21.368], [-0.173, 2.373, 21.021], [-0.5, 5.729, 21.191], [0.226, 9.347, 21.904], [4.981, 5.195, 16.215], [2.896, 3.686, 13.072], [8.417, 6.676, 15.418], [2.254, 10.019, 12.231], [2.664, 0.307, 15.557], [6.607, 6.058, 15.66], [6.802, 10.396, 19.156], [5.831, 10.682, 16.477], [5.556, 2.732, 17.502], [4.844, 3.617, 13.866], [8.45, 1.111, 12.1], [7.533, 0.822, 16.401], [2.193, 7.461, 20.272], [8.225, 9.359, 14.166], [3.142, 8.812, 19.274], [5.414, 4.458, 17.865], [7.128, 7.105, 13.233], [8.021, 8.413, 15.778], [3.767, 4.68, 18.514], [3.354, 1.058, 12.62], [2.188, 6.032, 12.159], [8.334, 2.106, 17.39], [5.297, 2.896, 12.196], [1.141, 9.642, 15.41]]}, "run_times": ["melt and quench of 2 cells with the learned potential PET-MAD, 64 runs (167 atoms): 2,090 to 6,713 s each on 4 vCPUs (AMD EPYC, Intel Xeon).", "r²SCAN relaxation, 127 runs (167 atoms): 114 to 1,337 s each on 16 vCPUs (AMD EPYC, Intel Xeon).", "HSE06 single point, 4 runs (167 atoms): 432 to 1,443 s each on 16 vCPUs (AMD EPYC, Intel Xeon)."]}